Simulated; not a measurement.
{"formula": "Ba2TiO4", "space_group": "P2_1/c", "property": "point defect", "of": {"defect": "Al on Ti's site"}, "method": {"name": "HSE06 supercell at one k-point, with the atoms relaxed from where r²SCAN left them after a search in PBEsol, and corrected for its size, with r²SCAN's changes of energy in a larger supercell of 112 atoms", "program": "VASP 6.6.1, with our DFT code for the band gap and the permittivities, and pydefect 0.10.1 for the correction", "known_error": "Only two deep acceptors' levels were checked, which were 0.06 and 0.13 eV deeper than measured; those tests had no larger supercell and no relaxation in the hybrid."}, "notes": ["Charges from +1 to −1 were calculated, in a supercell of 56 atoms whose images lie 9.8 Å apart. There, at one mean-value k-point, away from Γ, VASP relaxed 20 defect structures with PBEsol, and then, with r²SCAN, the best at each charge that the defect held. A relaxation stops, often at its first step in the second functional, once it is predicted to gain under 4 meV more in the first or 8 meV in the second, and that gain is counted. One that runs out of steps may have up to 50 meV left. The size correction (after Kumagai and Oba) uses a static permittivity of 13.0 to 16.5 by axis.", "Each charge's spin was chosen at a k-point that splits degenerate levels, and in PBEsol unless another came close there, so a higher one may be the true one. Only the nearest neighbours are listed, so longer bonds may be left out.", "In such a compound of Ti, HSE06's gap may be too wide as well as too narrow, and the levels' depths err with it.", "The remaining notes are on the crystal's structure and ground state.", "In a wide-gap oxide of Ti, V, Nb, Ta, Mo or W, the gap in r²SCAN is typically 0 to 15% below the measured edge of absorption, by our tests."], "caution": "Some of these results are doubtful; see the notes after them.", "structure": {"cell": {"a": 6.148, "b": 7.682, "c": 11.873, "beta": 117.45}, "sites": [["Ba", "4e", 0.0251, -0.0011, 0.3007], ["Ba", "4e", 0.3069, 0.1594, 0.0743], ["Ti", "4e", 0.3434, 0.72, 0.0828], ["O", "4e", 0.1424, 0.6755, 0.6375], ["O", "4e", 0.2591, 0.6813, 0.4281], ["O", "4e", 0.2791, 0.0091, 0.5655], ["O", "4e", 0.3336, 0.2397, 0.8116]], "relaxed_in": "r²SCAN", "starting_structure": "a measured one from the Crystallography Open Database"}, "values": {"host_band_gap_eV": 5.76, "stable_charges": null, "transition_levels": [{"charges": "+1/0", "above_valence_band_eV": null, "below_conduction_band_eV": null}, {"charges": "0/-1", "above_valence_band_eV": 1.25, "below_conduction_band_eV": 4.51}], "capture_of_a_carrier": {"charge_before": 0, "captures": "electron", "zero_phonon_line_eV": 4.51, "relaxation_energy_eV": 1.29, "mean_phonon_energy_meV": 50, "huang_rhys_factor": 25.9, "classical_barrier_to_nonradiative_capture_eV": 2.0, "emission_peak_if_radiative_eV": 3.22, "emission_width_at_300_K_eV": 0.69}}, "ground_state": {"method": "r²SCAN", "program": "our DFT code", "energy_above_hull_meV_per_atom": 0, "magnetic_order": "none"}, "notes_on_the_results": {"notes": ["VASP then relaxed the perfect cell and three of the defect's structures in HSE06, on the same lattice. The perfect cell's atoms moved by up to 0.03 Å, which gained 0.07 eV, and the defect's structures were given the same moves beforehand. The valence-band top is the perfect cell's highest level, moved by r²SCAN's step from its k-point to the true top. The gap of 5.76 eV is HSE06's by our DFT code on r²SCAN's structure, plus the 0.03 eV by which relaxing widened it at the cell's k-point.", "The study in r²SCAN has these doubts. At a charge of +1, but for the move of the valence-band top to HSE06's, holes are bound hardly more deeply than in the perfect crystal, if at all, and may lie on the host. So that charge isn't counted. Whether a charge more positive than 0 is stable isn't known, since that turns on an energy that this method can't give. The hybrid started only from its structures, so a level beside a charge of +1 isn't settled here either.", "With r²SCAN, VASP also relaxed the states that are stable or nearly so in a larger supercell, of 112 atoms whose images lie 13.1 Å apart, and corrected them likewise. That changed their energies by −0.03 eV at +1, −0.02 eV at 0 and −0.03 eV at −1. HSE06 wasn't run in that cell, and its energies at those charges are given the same changes.", "As the Fermi level rises through the gap, the defect's charge seems to go from +1 to 0, then −1. (+1/0) isn't settled, and came out 0.60 eV above the valence-band top and 5.17 eV below the conduction-band bottom. (0/−1) lies 1.25 eV above the valence-band top and 4.51 eV below the conduction-band bottom.", "Counting from the valence-band top, the study from r²SCAN's energies, in HSE06's gap of 5.73 eV on r²SCAN's structure, has (+1/0) at 0.69 eV; (0/−1) at 1.29 eV. Not all of that study's levels are settled.", "At a charge of −1, it has 4 O at 1.76 to 1.79 Å, where Ti had 4 O at 1.78 to 1.82 Å. At a charge of 0, with one unpaired electron and 73% of the atoms' spin on one O, it has 4 O at 1.74 to 1.82 Å, where Ti had 4 O at 1.78 to 1.82 Å. At a charge of +1, with two unpaired electrons and 82% of the atoms' spin on three O, it has 4 O at 1.71 to 1.79 Å, where Ti had 4 O at 1.78 to 1.82 Å.", "The defect's own relaxation in HSE06 gained 0.06 eV at +1, 0.04 eV at 0 and 0.03 eV at −1.", "At a charge of 0 the defect can capture an electron from the conduction-band bottom, which frees 4.51 eV. The atoms then move, by 4.0 amu^½ Å in mass-weighted distance, and give 1.29 eV to phonons, so the emission peaks at 3.22 eV. Of that relaxation, 0.41 eV is the correction for the cell's size, mostly for the ions' polarisation beyond it. The motion and its forces are only those within the cell. By the forces that set off that motion, the phonons' mean energy is 50 meV, and so the Huang–Rhys factor is 26. That makes the band 0.60 eV wide at half its height in the cold, and 0.69 eV at 300 K. The two states' parabolas cross 2.0 eV up, which is the classical barrier to capture without light. Any error in HSE06's gap passes into these energies. Stiff modes rule the phonons' mean energy, so the Huang–Rhys factor is a lower bound. In our one test, HSE06 put the emission of C in GaN 0.6 eV too low."]}, "run_times": {"this_property": ["Our DFT code, r²SCAN single point (28 atoms, 24 k-points): 14 s on 4 vCPUs (AMD EPYC).", "Our DFT code, HSE06 single point with band energies (28 atoms, 12 k-points, bands at 7 k-points): 4.8 min on 16 vCPUs (AMD EPYC).", "Our DFT code, r²SCAN single point with band energies (28 atoms, 40 k-points, bands at 4 k-points): 10 s on 16 vCPUs (AMD EPYC).", "Our DFT code, r²SCAN DFPT Γ-point phonons, permittivity and Born charges with their ground state (28 atoms, 24 k-points, further k-points of its own for the field's response): 1.8 min on 16 vCPUs (AMD EPYC).", "pydefect, finite-size charge corrections, 24 runs: 2 to 3 s each on 4 vCPUs, summing to 49 s.", "Its runs, timed or not, include those on the perfect crystal, and the semilocal search for the defect's structures."]}}